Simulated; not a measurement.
{"formula": "MgICl", "space_group": "P2_1/m", "property": "band gap", "method": {"name": "HSE06, without phonons or spin–orbit coupling, but for the values that name the coupling", "program": "dft"}, "notes": ["The change that spin–orbit coupling makes to the gap is from HSE06 made self-consistent with it."], "values": {"band_gap_eV": 4.66, "gap_type": "direct", "valence_top_at": "Γ", "conduction_bottom_at": "Γ", "least_direct_gap_eV": 4.66, "band_gap_with_spin_orbit_eV": 4.48, "least_direct_gap_with_spin_orbit_eV": 4.48}, "structure": {"cell": {"a": 6.672, "b": 3.932, "c": 6.775, "beta": 96.4}, "sites": [["Mg", "2e", 0.2359, 0.25, 0.0033], ["I", "2e", 0.6116, 0.25, 0.2583], ["Cl", "2e", 0.8949, 0.25, 0.8086]], "relaxed_in": "r²SCAN+rVV10", "starting_structure": "a calculated one from the Alexandria database"}, "ground_state": {"method": "r²SCAN+rVV10", "program": "dft", "energy_above_hull_meV_per_atom": 30, "band_gap_eV": 4.28, "band_gap_with_spin_orbit_eV": 4.13, "magnetic_order": "none"}, "notes_on_the_results": {"on_the_method": {"known_error": "In our tests on ten ionic halides to which it gave 4 to 6 eV, HSE06 was 1.1 to 2.6 eV narrower than the measured band gap."}}, "run_times": {"this_property": ["HSE06 single point with band energies (6 atoms, 45 k-points, bands at 8 k-points): 12 s on 16 vCPUs (Intel Xeon).", "HSE06 single point (6 atoms, 45 k-points): 5 s on 16 vCPUs (Intel Xeon).", "HSE06+SOC single point (6 atoms, 45 k-points): 57 s on 16 vCPUs (Intel Xeon).", "Together these used 20 vCPU-minutes."]}}